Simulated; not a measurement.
{"formula": "CrF5", "space_group": "Pnma", "property": "orbital make-up of the electronic states", "method": {"name": "r²SCAN+U+rVV10 (U = 1 eV on Cr), with Löwdin's projections of the states", "program": "our DFT code", "known_error": "In our tests on eleven compounds of Cr to Ni, VASP's U, which acts on other orbitals than our DFT code's, gave the d states 1 to 9 points more of the valence edge, in one made the lowest empty state another band's, and moved the d states' centre up by up to 0.4 eV and the anion's p down by up to 0.6 in the five where those were compared, while another choice of orbitals often changes a share by 10 to 60% of itself."}, "notes": ["Our DFT code projects the states on free atoms' orbitals, made orthogonal by Löwdin's method, and our own script averages over energy, so counts and shares are approximate.", "A shell's centre is the mean energy of the middle 80% of its filled states, over all its element's atoms, and its marks are the means around their 10% and 90% points. Its count includes its share of the bonds, so a formally empty shell has one too.", "What a shell has below the lowest energy that is counted, as in the 2s bands of N, O and F, is left out, so its count can be short.", "Energies are from the valence-band top, and states are counted down to −12 eV. A shell may have gaps between its marks, so its centre is a mean and needn't be a level. Weight in a distant band can pull a mark far out, and the centre too.", "The U lowers the filled states of the shell that it acts on and raises the empty ones, so these figures depend on its size.", "The shares of the highest filled and the lowest empty state are means over any states that are degenerate with them. Those within 0.3 eV can differ, since a flatter band nearby can outweigh that state.", "The rest of the states lies in shells that aren't named, such as most elements' outer s, or in no orbital, as between the atoms. Most metals' empty p shells aren't projected on, so their neighbours' counts and shares take in part of that weight.", "The remaining notes are on the crystal's structure and ground state.", "In our tests on five chlorides and bromides, the gap in r²SCAN with a U was up to 1.5 eV too narrow. We have tested no fluoride, whose gap may be several eV too narrow.", "r²SCAN+U+rVV10 can choose the wrong magnetic order, or give one to a crystal that really has none."], "caution": "The crystal's structure or ground state is in some doubt; see the notes after the results.", "structure": {"cell": {"a": 5.31, "b": 7.984, "c": 7.598}, "sites": [["Cr", "4c", 0.2636, 0.25, 0.077], ["F", "4c", 0.0854, 0.25, 0.3012], ["F", "4c", 0.4272, 0.25, 0.8843], ["F", "4c", 0.4816, 0.25, 0.53], ["F", "8d", 0.2242, 0.5401, 0.614]], "relaxed_in": "r²SCAN+U+rVV10 (U = 1 eV on Cr)", "starting_structure": "a guess, made by putting other elements into another crystal's structure, and relaxing or resizing it with learned potentials"}, "values": {"filled_shells": {"Cr 3d": {"electrons_per_atom": 3.6, "centre_eV": -4.49, "lower_mark_eV": -5.7, "upper_mark_eV": -0.8}, "F 2p": {"electrons_per_atom": 5.4, "centre_eV": -3.11, "lower_mark_eV": -5.2, "upper_mark_eV": -1.5}}, "shares_within_0.3_eV_of_the_valence_band_top_percent": {"F 2p": 49, "Cr 3d": 48, "the rest": 4}, "shares_within_0.3_eV_of_the_conduction_band_bottom_percent": {"Cr 3d": 60, "F 2p": 36, "the rest": 4}, "shares_of_the_highest_filled_state_percent": {"F 2p": 50, "Cr 3d": 46, "the rest": 3}, "shares_of_the_lowest_empty_state_percent": {"Cr 3d": 59, "F 2p": 36, "the rest": 5}}, "ground_state": {"method": "r²SCAN+U+rVV10", "program": "our DFT code", "energy_above_hull_meV_per_atom": 15, "magnetic_order": "antiferromagnetic", "kind_of_order_is_decided_in_this_method": false}, "notes_on_the_results": {"notes": ["The remaining notes are on the crystal's structure and ground state.", "The crystal lies 15 meV per atom above another structure of this formula, one from the Materials Project in space group Pbcm.", "The magnetic order is undecided, since the lowest states are too close to rank with confidence.", "The gap depends on the order: in r²SCAN+U+rVV10 and on the same k-points, another state, with a net moment of 0.5 μB per formula unit, has a gap that is 0.07 eV narrower.", "The electrons with a U may settle in several states, and this is the lowest that a search found in this cell."]}, "run_times": {"this_property": ["Our DFT code, r²SCAN+U+rVV10 single point with density of states (24 atoms, 80 k-points, 616-point k-mesh for the density of states, spin-polarised): 3.5 min on 16 vCPUs (Intel Xeon)."]}}